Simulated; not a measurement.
{"formula": "EuGeRuO6", "space_group": "P312", "property": "refractive index and optical absorption", "method": {"name": "r²SCAN by independent particles, moved to HSE06's gap, without excitons, local fields, phonons or spin–orbit coupling", "program": "dft", "known_error": "We have no test on magnets, and in our tests on 54 other crystals with direct gaps over 1.2 eV, it missed the refractive index measured below the gap by 3% on average."}, "notes": ["Spin–orbit coupling, which is left out, splits a partly filled f shell, and may change the gap and this spectrum markedly.", "The onsets share the error of HSE06's gap. In our one test on a magnet of a 4d or 5d metal HSE06's gap was about 2 eV wider than the measured one, and in 44 magnetic insulators of 3d metals it missed by 0.7 eV on average.", "The remaining notes are on the crystal's structure and ground state.", "r²SCAN puts Eu's filled 4f levels too high, which narrows the gap of a compound of divalent Eu or closes it, and its volume can be 5% too small. It also binds trivalent Eu too weakly, by about 0.6 eV for each Eu atom beyond its usual error, in our test against measurement.", "Beside the open 4f shell of trivalent Ce, Eu or Yb, the gap in r²SCAN usually opens at the 4f levels, and was 4 to 8 times too narrow in our tests on five oxides.", "r²SCAN can choose the wrong magnetic order, or give one to a crystal that really has none."], "caution": "Some of these results are doubtful; see the notes after them.", "structure": {"cell": {"a": 5.053, "c": 5.011}, "sites": [["Eu", "1a", 0, 0, 0], ["Ge", "1d", "1/3", "2/3", 0.5], ["Ru", "1f", "2/3", "1/3", 0.5], ["O", "6l", 0.0072, 0.3724, 0.7105]], "relaxed_in": "r²SCAN", "starting_structure": "a calculated one, made by putting other elements into a structure from the Materials Project or the Crystallography Open Database and relaxing it with the learned potential PET-OMat"}, "values": {"refractive_index_at_long_wavelengths": 2.34, "electronic_permittivity": 5.46, "refractive_index_at_589_nm": 2.61, "refractive_index_at_589_nm_by_polarisation": {"across c": 2.57, "along c": 2.69}, "birefringence_at_long_wavelengths": 0.127, "birefringence_at_589_nm": 0.294, "abbe_number": null, "onset_of_direct_absorption_at_1_per_μm_eV": 2.54, "onset_above_band_gap_eV": 0.0, "onset_of_direct_absorption_at_10_per_μm_eV": 2.55, "direct_absorption_at_589_nm_per_μm": 0, "efficiency_of_an_ideal_solar_cell_0.5_μm_thick_by_direct_absorption_percent": 11.7}, "ground_state": {"method": "r²SCAN", "program": "dft", "energy_above_hull_meV_per_atom": 0, "magnetic_order": "antiferromagnetic"}, "notes_on_the_results": {"notes": ["Every transition is moved up by 2.18 eV, which makes the least direct gap 2.54 eV, as in HSE06. That is also its band gap.", "The transition across r²SCAN's least direct gap is weak: its Kane energy 2|p|²/m is 0.01 eV, as a mean over polarisations (0.01 across c and 0.02 along c). No transition at that point up to 3.0 eV higher has a mean Kane energy of 1 eV. But absorption is strong just above that gap, so the transition across the least direct gap doesn't describe the edge.", "Up to 10 eV, the mean ε₂, smoothed by 0.1 eV, has peaks of 5.8 at 2.7 eV, 3.9 at 4.1 eV, 4.6 at 5.0 eV and 5.7 at 8.6 eV.", "The mean index rises by 0.9590 from 656 to 486 nm, for an Abbe number of 1.7, which doesn't count, since the crystal absorbs at or near those wavelengths.", "Sunlight (AM1.5G) offers 5.7 mA/cm² above the band gap of 2.54 eV, of which a film 500 nm thick on a mirror, with no reflection at its front, absorbs 5.7. With only the radiative loss of a perfect absorber with that gap, a film's efficiency would be 11.7%. That is as uncertain as the absorption near the edge.", "The shift exceeds the gap that it corrects, so the strength of the absorption near the edge is uncertain. Where that absorption is strong, the index is uncertain too, even at long wavelengths. In a magnet one shift for all transitions is crude, and those within an ion's own shell, which colour many such crystals, are missing. Its magnetic order, with its orbitals, has less symmetry than the given structure, and so adds to any difference between polarisations. Domains, or warmth, would average that part out. r²SCAN misplaces the f levels of Eu, so the transitions from or to them are unreliable.", "The order of its spins splits polarisations that the given structure makes alike, so the spread of the onsets is unsure, and the birefringence may owe something to that order.", "HSE06 can hold up moments and open a false gap in a compound of a 4d or 5d metal that is really a metal, as many ruthenates and molybdates are.", "The remaining notes are on the crystal's structure and ground state.", "Its Eu has a moment of about 6 μB, which marks it as trivalent, or nearly so. The real trivalent ion has no moment in its ground state, since its orbital moment, which is left out here, cancels its spin. r²SCAN also puts its one empty majority-spin 4f level at or just above the Fermi level, which closes any real gap or makes it far too narrow.", "In its magnetic order, a distortion strains the crystal by up to 0.4% and shifts atoms by up to 0.02 Å, which is averaged out in the structure that is given.", "The ground state leaves out spin–orbit coupling, which is strong on Ru, and can change or remove the moments, and with them the order and any gap."]}, "run_times": {"this_property": ["HSE06 single point with band energies (36 atoms, 18 k-points, bands at 9 k-points, spin-polarised): 5.3 min on 16 vCPUs (AMD EPYC).", "r²SCAN single point with independent-particle optics (36 atoms, 128 k-points, 333 bands, k·p interpolation between the k-points, spin-polarised): 7.3 min on 16 vCPUs (AMD EPYC).", "r²SCAN single point with independent-particle optics, with its SCF unconverged, 2 runs (36 atoms, 128 k-points, 1 k-point for the optics, 109 empty bands, spin-polarised): 21 to 35 min each on 16 vCPUs (AMD EPYC).", "r²SCAN single point with independent-particle optics (36 atoms, 128 k-points, 1 k-point for the optics, 109 empty bands, spin-polarised): 1.7 h on 32 vCPUs (Intel Xeon).", "Together these used 74 vCPU-hours."]}}